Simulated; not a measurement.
{"formula": "K3SmAs2S8", "space_group": "C2/c", "property": "surface energy and band edges", "of": {"face": "(0 1 0)", "termination": "K2S2 (out of K3S2), with 2 As at 2.16 Å beneath it as cut"}, "method": {"name": "r²SCAN+rVV10 on a slab, with HSE06 for the band edges that are marked so", "program": "our DFT code", "known_error": "In our tests on ten faces, ionisation energies were on average 0.4 eV off in HSE06 and 0.8 in r²SCAN, and up to 1.1 and 1.7 too low (MgO), and seven faces' affinities 0.3 and 0.4 eV off on average, and up to 0.9 and 1.2; the surface energy is untested."}, "notes": ["The cut shares one plane's atoms unevenly between the two sides, and a face that ends in a whole plane can have very different values.", "The cut breaks 19.7 K–S (3.12 to 3.71 Å) bonds per nm², for the two new faces together.", "The band edges leave out the 4f levels of Sm, which may really lie in the gap and set the ionisation energy or the affinity.", "The slab is bare and stoichiometric. A learned potential (PET-OMat) chose its cut and starting positions, from which r²SCAN+rVV10 relaxed it, with its middle held. A reconstruction may have been missed.", "The remaining notes are on the crystal's structure and ground state.", "Sm is calculated as trivalent, with its 4f electrons held in the core, so their moment and levels are left out. Its PAW file is pslibrary's, regenerated with an added f projector that was set by agreement with VASP.", "Sm's empty 4f level may really lie below the conduction band, and narrow the gap.", "The gap in r²SCAN+rVV10 is typically 20 to 30% too narrow, by our tests."], "structure": {"cell": {"a": 10.365, "b": 18.595, "c": 8.753, "beta": 116.46}, "sites": [["K", "4a", 0, 0, 0], ["K", "4e", 0, 0.2362, 0.25], ["K", "4e", 0, 0.4957, 0.25], ["Sm", "4e", 0, 0.7435, 0.25], ["As", "8f", 0.219, 0.3785, 0.1047], ["S", "8f", 0.0118, 0.3576, 0.5161], ["S", "8f", 0.1833, 0.1755, 0.6488], ["S", "8f", 0.2005, 0.1714, 0.0618], ["S", "8f", 0.2456, 0.0085, 0.872]], "relaxed_in": "r²SCAN+rVV10", "starting_structure": "a measured one from the Crystallography Open Database", "slab": {"atoms": 84, "thickness_A": 27.9, "surface_cell": {"a": 8.75, "b": 10.16, "gamma": 114.0}}}, "values": {"surface_energy_J_per_m2": 0.33, "ionisation_energy_eV": 4.77, "electron_affinity_eV": 2.77, "ionisation_energy_hse06_eV": 5.21, "electron_affinity_hse06_eV": 2.45, "gap_at_face_eV": 2.0, "tensile_surface_stress_averaged_over_directions_N_per_m": 0.2, "outer_atoms_move_out_from_slab_middle_A": {"S": {"least": -0.04, "greatest": 0.06}, "K": {"least": -0.58, "greatest": -0.31}}}, "ground_state": {"method": "r²SCAN+rVV10", "program": "our DFT code", "energy_above_hull_meV_per_atom": 0, "magnetic_order_without_4f_moments": "none"}, "run_times": {"this_property": ["The learned potential PET-OMat, first guess at the structure, which DFT may not use (28 atoms): 10 s on 4 vCPUs (AMD EPYC).", "The learned potential PET-OMat, screening and relaxations of candidate slabs, 4 runs: from 3.7 min (at most 128 atoms, 1 face) to 15 min (at most 128 atoms, 14 faces) on 16 vCPUs (AMD EPYC), summing to 29 min.", "Our DFT code, r²SCAN+rVV10 relaxation in a fixed cell, 8 runs (cell with vacuum): from 42 s (84 atoms, 4 k-points, 6 steps) to 2.9 min (168 atoms, 2 k-points, 6 steps) on 16 vCPUs (AMD EPYC), summing to 12 min.", "Our DFT code, r²SCAN+rVV10 single point, 15 runs: from 12 s (28 atoms, 18 k-points) to 3.0 min (168 atoms, 4 k-points, cell with vacuum) on 16 vCPUs, summing to 15 min.", "Our DFT code, r²SCAN+rVV10 single point with band energies, 5 runs: from 12 s (28 atoms, 20 k-points, bands at 1 k-point) to 5.5 min (168 atoms, 4 k-points, bands at 10 k-points, cell with vacuum) on 16 vCPUs (AMD EPYC), summing to 14 min.", "Our DFT code, r²SCAN+rVV10 single point with band energies (28 atoms, 12 k-points, bands at 1 k-point): 21 s on 4 vCPUs (AMD EPYC).", "Our DFT code, HSE06 single point, 4 runs: from 1.7 min (28 atoms, 12 k-points) to 4.7 h (112 atoms, 2 k-points, cell with vacuum) on 32 vCPUs, summing to 8.2 h.", "Our DFT code, HSE06 single point (56 atoms, 4 k-points, cell with vacuum): 82 min on 16 vCPUs (AMD EPYC).", "Together these used 304 vCPU-hours.", "These runs were for 4 cuts of its faces together."]}}